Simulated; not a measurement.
{"formula": "CoTi3V2(PO4)6", "space_group": "P1", "property": "band gap and magnetic moments under pressure", "method": {"name": "r²SCAN+U (U = 2.3 eV on Co, 1.4 eV on Ti and 1 eV on V), from cells of slightly less and more volume with the shape and atoms relaxed, at 0 K", "program": "dft", "known_error": "In our tests of r²SCAN on nine mostly stiff crystals without moments, the gap's dE/d ln V was on average 1.0 eV from the measured one and its dE/dP 7 meV per GPa, though a soft crystal's error per GPa can be many times that, and those tests say nothing of a magnet's slopes."}, "notes": ["The remaining notes are on the crystal's structure and ground state.", "In our tests on oxides, the gap in r²SCAN with a U missed measured ones by 0.5 eV on average, and was about as often too wide as too narrow.", "r²SCAN+U can choose the wrong magnetic order, or give one to a crystal that really has none.", "With a U, an order of the d orbitals can distort a crystal far more than it really does."], "caution": "Some of these results are doubtful; see the notes after them.", "values": {"gap_slope_with_pressure_meV_per_GPa": null, "gap_slope_with_log_volume_eV": null, "least_direct_gap_slope_with_log_volume_eV": null, "log_moment_slope_with_log_volume": 0.0, "hydrostatic_bulk_modulus_GPa": 134}, "structure": {"cell": {"a": 8.476, "b": 8.483, "c": 8.483, "alpha": 60.76, "beta": 60.73, "gamma": 60.8}, "sites": [["Co", "1a", 0, 0, 0], ["Ti", "1a", 0.2113, 0.2146, 0.2153], ["Ti", "1a", 0.5024, 0.505, 0.5065], ["Ti", "1a", 0.7144, 0.718, 0.7179], ["V", "1a", 0.3586, 0.3612, 0.3624], ["V", "1a", 0.8568, 0.8608, 0.8609], ["P", "1a", 0.104, 0.4027, 0.8154], ["P", "1a", 0.3149, 0.9046, 0.6076], ["P", "1a", 0.3989, 0.8136, 0.109], ["P", "1a", 0.6047, 0.3181, 0.9053], ["P", "1a", 0.8108, 0.1081, 0.4026], ["P", "1a", 0.9022, 0.6072, 0.3187], ["O", "1a", 0.0444, 0.2509, 0.8428], ["O", "1a", 0.0996, 0.447, 0.3031], ["O", "1a", 0.1233, 0.9039, 0.7635], ["O", "1a", 0.1689, 0.3562, 0.9796], ["O", "1a", 0.2471, 0.839, 0.0504], ["O", "1a", 0.2663, 0.433, 0.6186], ["O", "1a", 0.2992, 0.1021, 0.4477], ["O", "1a", 0.3514, 0.9787, 0.1731], ["O", "1a", 0.3776, 0.7508, 0.5237], ["O", "1a", 0.4303, 0.617, 0.2708], ["O", "1a", 0.4448, 0.3014, 0.1031], ["O", "1a", 0.476, 0.8618, 0.673], ["O", "1a", 0.5202, 0.3807, 0.7519], ["O", "1a", 0.5963, 0.8061, 0.9472], ["O", "1a", 0.6138, 0.2696, 0.4346], ["O", "1a", 0.6691, 0.4801, 0.8621], ["O", "1a", 0.748, 0.5235, 0.3814], ["O", "1a", 0.7615, 0.1276, 0.9033], ["O", "1a", 0.8023, 0.9467, 0.6005], ["O", "1a", 0.8379, 0.0502, 0.25], ["O", "1a", 0.8589, 0.6727, 0.4799], ["O", "1a", 0.902, 0.763, 0.1272], ["O", "1a", 0.9431, 0.6005, 0.8065], ["O", "1a", 0.9752, 0.1728, 0.3565]], "relaxed_in": "r²SCAN+U (U = 2.3 eV on Co, 1.4 eV on Ti and 1 eV on V)", "starting_structure": "a calculated one from the Materials Project"}, "ground_state": {"method": "r²SCAN+U", "program": "dft", "energy_above_hull_meV_per_atom": 27, "band_gap_eV": 0.88, "magnetic_order": "ferromagnetic", "kind_of_order_is_decided_in_this_method": false}, "notes_on_the_results": {"notes": ["With 2% less and more volume (steps of 0.02 in ln V), and the shape and atoms relaxed, in the same magnetic order, the pressure changes by +2.76 and −2.59 GPa, which is a bulk modulus of 134 GPa. Each 1% of volume changes a by 0.39%, b by 0.39% and c by 0.39%, and the angles too.", "The r²SCAN+U gap changes by −10 meV when squeezed and by +28 meV when stretched. Those make no single slope. The squeezed side alone gives a dE/d ln V of 0.50 eV and the stretched side 1.39, and neither counts as a result.", "The least direct gap changes by −10 meV when squeezed and by +27 meV when stretched. Those make no single slope. The squeezed side alone gives a dE/d ln V of 0.50 eV and the stretched side 1.37, and neither counts as a result.", "The integral of the spin density's size, which is 0.26 μB per atom, changes by 0.00% when squeezed and by −0.01% when stretched, so d ln m/d ln V is 0.00. The net moment doesn't change.", "The remaining notes are on the crystal's structure and ground state.", "The crystal's structure is within 0.1 Å of space group R3.", "The crystal's relaxation began in space group R3 with 36 atoms in the primitive cell, and didn't keep that symmetry.", "The lowest calculated mixture of competing phases rests on the fitted energy of Co, with which that metal's compounds are usually off by 0.1 eV for each of its atoms, and seldom by over 0.3. Alloys and other metal-rich compounds of Co are left out in r²SCAN+U, and one of them might lower the mixture.", "The magnetic order is undecided, since the lowest states are too close to rank with confidence."]}, "run_times": {"this_property": ["r²SCAN+U relaxation in a fixed cell, 9 runs (36 atoms, 108 k-points, spin-polarised): from 2.8 min (1 step) to 9.8 min (6 steps) on 16 vCPUs (AMD EPYC), summing to 66 min.", "r²SCAN+U single point with band energies, 3 runs (36 atoms, 108 k-points, bands at 49 k-points, spin-polarised): 2.4 to 2.5 min each on 16 vCPUs (AMD EPYC), summing to 7.2 min.", "Together these used 20 vCPU-hours."]}}